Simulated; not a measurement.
{"material": "amorphous Hf₃₀Zr₂₅Ti₂₃Al₂₂ oxide", "nominal_atomic_percent": {"Al": 7.61, "Hf": 10.38, "O": 65.4, "Ti": 7.96, "Zr": 8.65}, "how_its_cells_were_made": "The learned potential PET-MAD-S 1.6 cooled 6 melts of about 100 atoms (starting temperature 4000 to 4500 K) at 88 to 99 K/ps, with its pressure corrected to DFT's, to 45% of their starting temperature, and then to 300 K in a few ps. VASP, in r²SCAN+rVV10 without spin, then relaxed each glass's atoms and volume at 0 K. Springs kept the hot anions from pairing. So fast a quench leaves more disorder than a real glass has, and the composition may really crystallise or unmix.", "cells": 5, "density": {"method": "The volume that VASP's r²SCAN+rVV10 gave after the learned potential's quench.", "known_error": "It was 4% from the measured density (root mean square) in 45 oxide glasses and dense films.", "g_per_cm3": 5.98}, "thermal_conductivity": {"method": "Calculated by the harmonic theory of Allen and Feldman, in r²SCAN+rVV10 without spin, by our plane-wave PAW DFT code. That relaxed each cell's atoms again at its volume, to 0.003 eV/Å, and found its force constants by perturbation theory, at 500 eV and Γ. They were interpolated to 4×4×4 wavevectors, with the long-ranged forces of the Born charges. A mode's diffusivity sums its couplings to the others by the heat flux, and we gave that sum's delta function a Gaussian's standard deviation of 1.2 to 1.3 meV, which is four spacings of the lower half of the modes. The modes have Bose–Einstein statistics, and the structure is frozen at every temperature. Anharmonicity, the long free paths of sound waves, any electrons' heat and a film's interfaces are left out.", "known_error": "It usually reads low, and it failed its check on films. For about 55 bulk oxide glasses at room temperature, it gave a median 0.8 of the measured value, and 0.65 to 1.1 for eight in ten. About a quarter of those were measured as diffusivities, which we multiplied by our own heat capacities. For 19 oxide and nitride films the median was 0.8 too, but that range was 0.5 to 1.6, and it predicted the changes between one laboratory's films no better than assuming none. In–Zn and In–Ga–Zn oxides read 0.45 to 0.75, and no oxide of Hf or Zr could be checked. Other temperatures are nearly unchecked, and the cold values can be much lower still, as Si₃N₄'s was at 100 K.", "numerical_tests": "In tests on three to fourteen oxide cells each, other k-points, a higher cutoff or HSE06 moved the value at 300 K by under 2%. Twice the atoms moved Al₂O₃'s by 2%, and SiO₂'s by −1 ± 8%. VASP's force constants, with our own sum, agreed within 3% in two cells.", "cautions": ["Some of these results are doubtful; see the notes after them."], "at_300_k_w_per_m_k": 0.954, "its_standard_error_over_the_cells": 0.01, "by_cell_at_300_k_w_per_m_k": {"1": 0.916, "2": 0.992, "3": 0.964, "4": 0.925, "5": 0.973}, "thermal_diffusivity_at_300_k_mm2_per_s": 0.373, "by_temperature_w_per_m_k": {"100 K": 0.418, "150 K": 0.612, "200 K": 0.762, "250 K": 0.873, "300 K": 0.954, "400 K": 1.06, "500 K": 1.12, "600 K": 1.15}, "notes_on_the_results": {"cautions": ["In cell 5, some interpolated modes away from Γ are imaginary, and are left out."]}}, "minimum_thermal_conductivity": {"method": "Cahill and Pohl's formula, for comparison, with the speeds of sound from Voigt's averages of VASP's r²SCAN+rVV10 elastic constants. For those a learned potential proposed how the ions follow a strain.", "known_error": "For about 75 oxides and nitrides, the value at 300 K was a median 1.0 times the measured one, and 0.7 to 1.6 for eight in ten. Such cells' Young's moduli average about a fifth under the measured ones, so the speeds are probably a tenth low.", "longitudinal_and_transverse_speeds_km_per_s": [5.63, 2.91], "at_300_k_w_per_m_k": 1.1, "at_high_temperature_w_per_m_k": 1.2}, "thermodynamics": {"method": "Our harmonic sums over the same r²SCAN+rVV10 modes of our DFT code, at constant volume.", "known_error": "They weren't checked against measurements. They leave out anharmonicity, expansion, the glass transition and the configurational entropy.", "heat_capacity_j_per_g_k": {"100 K": 0.158, "150 K": 0.25, "200 K": 0.326, "250 K": 0.384, "300 K": 0.427, "400 K": 0.483, "500 K": 0.516, "600 K": 0.536}, "vibrational_entropy_at_300_k_j_per_k_and_mole_of_atoms": 17.7, "zero_point_energy_mev_per_atom": 74.5}, "vibrations": {"method": "Our sums over the same harmonic r²SCAN+rVV10 modes and Allen–Feldman diffusivities of our DFT code, with the cells pooled. A participation ratio is 1 where all atoms share a mode's energy equally.", "known_error": "They weren't checked against measurements. In four cells of various glasses, VASP's wavenumbers agreed within about 5 cm⁻¹ (root mean square). So small a cell describes the lowest band poorly, and overstates a localised mode's participation ratio.", "columns": ["per cent of the modes", "their mean diffusivity in mm²/s", "per cent of the conductivity at 300 K", "their mean participation ratio at Γ", "per cent of the infrared intensity at Γ, by the Born charges of every cell"], "by_wavenumber_per_cm": {"0 to 50": [1.1, 1.142, 4.7, 0.19, 0.0], "50 to 100": [5.5, 0.542, 11.0, 0.2, 0.6], "100 to 150": [7.9, 0.42, 11.9, 0.26, 1.7], "150 to 200": [7.7, 0.392, 10.5, 0.35, 3.2], "200 to 250": [7.9, 0.365, 9.7, 0.41, 6.3], "250 to 300": [8.1, 0.354, 9.2, 0.43, 9.2], "300 to 350": [7.7, 0.352, 8.3, 0.45, 10.0], "350 to 400": [7.3, 0.342, 7.1, 0.42, 9.2], "400 to 450": [7.2, 0.336, 6.4, 0.4, 9.9], "450 to 500": [7.1, 0.318, 5.5, 0.38, 11.9], "500 to 550": [6.6, 0.297, 4.4, 0.36, 8.3], "550 to 600": [5.5, 0.291, 3.2, 0.32, 6.5], "600 to 650": [4.3, 0.303, 2.4, 0.29, 6.5], "650 to 700": [3.7, 0.306, 1.9, 0.3, 4.2], "700 to 750": [3.7, 0.295, 1.6, 0.28, 3.7], "750 to 800": [3.4, 0.272, 1.2, 0.23, 3.3], "800 to 850": [2.7, 0.234, 0.7, 0.16, 2.7], "850 to 900": [1.7, 0.199, 0.3, 0.09, 1.9], "900 to 950": [0.6, 0.109, 0.1, 0.05, 0.6], "950 to 1000": [0.1, 0.046, 0.0, 0.04, 0.1]}}, "dielectric_response": {"method": "Perturbation theory in r²SCAN+rVV10 by our DFT code, on a shifted 2×2×2 mesh, with the ions' part from the harmonic modes at Γ. One soft mode can dominate that part in a cell, so these are medians over every cell.", "known_error": "These weren't themselves checked against measurements. In 356 oxide cells both constants were a median 2% above those of a method in VASP, whose static constant erred by about 25% against measured oxides. That one was 1.6 to 1.8 times too high for five of nine films with much La or Zr, and only 0.4 to 0.6 of the four highest measured constants, those of Nb₂O₅, SrTa₂O₆, LaLuO₃ and a bismuth borate.", "electronic_dielectric_constant": 4.35, "static_dielectric_constant": 19.5, "mean_born_charges_e": {"Al": 3.11, "Hf": 5.04, "O": -2.39, "Ti": 4.61, "Zr": 5.17}}, "notes_on_the_results": {"remarks": ["One melt gave no relaxation. The relaxation stalled."]}, "run_times": ["r²SCAN+rVV10 relaxation, perturbation theory with a field and Allen–Feldman sums in our DFT code, 5 runs (98 to 101 atoms): 577 to 712 s each on 16 vCPUs (AMD EPYC)."]}